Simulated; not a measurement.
{"formula": "Ni2CrTe3", "space_group": "P2_1/m", "property": "relaxed structure and formation energy", "method": {"name": "r²SCAN+rVV10", "program": "dft", "known_error": "On layered crystals in our tests, it missed measured formation enthalpies by 0.08 eV per atom and volumes by 1.9% on average. Its competing phases and elements may have used any of our builds. Put on one zero, their energies agreed within 0.13 meV per atom in nine of ten, but about one magnetic run in fifty ended in another state."}, "notes": ["A learned potential took the relaxation's first steps, and DFT finished it. No distortion of lower symmetry was looked for, except any that an order of spins or orbitals brings, so the crystal may be unstable against one.", "The values with spin–orbit coupling rest on a further run, with no atom moved and the spins started along c. All the others leave it out.", "The hull is built from a list of measured and predicted phases of these elements, in the same method. Most of those were relaxed by a learned potential and then loosely by DFT, which in a few left the potential's cell as it was.", "In our tests the cohesive energies of 22 transition metals missed by 0.4 eV per atom on average, and a compound carries its elements' errors in proportion.", "The states at the Fermi level are averaged over about 0.1 eV.", "A label such as Ni1 counts that element's sites, in the structure's order.", "Our list of phases has no other structure of this formula, so none was compared.", "r²SCAN+rVV10 can give a metal moments that are too large, or that the real one lacks, and can choose the wrong order."], "structure": {"cell": {"a": 7.341, "b": 3.743, "c": 10.023, "beta": 106.15}, "sites": [["Ni", "2e", 0.0428, 0.25, 0.428], ["Ni", "2e", 0.5877, 0.25, 0.0855], ["Cr", "2e", 0.2122, 0.25, 0.7038], ["Te", "2e", 0.5801, 0.25, 0.8311], ["Te", "2e", 0.7256, 0.25, 0.493], ["Te", "2e", 0.945, 0.25, 0.1704]], "relaxed_in": "r²SCAN+rVV10", "before_relaxation": {"source": "a calculated one from the Alexandria database", "space_group": "P2_1/m", "cell": {"a": 7.585, "b": 3.712, "c": 10.22, "beta": 108.66}, "sites": [["Ni", "2e", 0.0418, 0.25, 0.4321], ["Ni", "2e", 0.5882, 0.25, 0.0863], ["Cr", "2e", 0.2146, 0.25, 0.7045], ["Te", "2e", 0.5739, 0.25, 0.8308], ["Te", "2e", 0.7237, 0.25, 0.484], ["Te", "2e", 0.9385, 0.25, 0.1753]]}}, "values": {"formation_energy_eV_per_atom": -0.24, "energy_above_hull_meV_per_atom": 54, "cohesive_energy_eV_per_atom": 3.75, "band_gap_eV": 0.0, "states_at_fermi_level_per_eV_per_atom": 0.42, "unenhanced_sommerfeld_coefficient_mJ_per_K2_per_mol_of_atoms": 0.98, "density_g_per_cm3": 6.93, "volume_Å3_per_atom": 22.04, "magnetic_order": "antiferromagnetic", "kind_of_order_is_decided_in_this_method": true, "net_moment_μB_per_formula_unit": 0.0, "formation_energy_with_spin_orbit_eV_per_atom": -0.234, "band_gap_with_spin_orbit_eV": 0.0, "states_at_fermi_level_with_spin_orbit_per_eV_per_atom": 0.43, "dimensions_of_bonding": 2, "is_polar": false, "nearest_neighbours_Å": {"Ni–Te": 2.48, "Cr–Te": 2.65}, "neighbours": {"Ni1": "4 Te (1 at 2.48, 2 at 2.50 and 1 at 2.59 Å), 2 Ni at 2.55 Å and 3 Cr (1 at 2.70 and 2 at 2.72 Å) [NiTe₄ tetrahedron, angles 97 to 120°]", "Ni2": "4 Te (2 at 2.51, 1 at 2.52 and 1 at 2.53 Å), 2 Ni at 2.62 Å and 2 Cr at 2.90 Å [NiTe₄ tetrahedron, angles 94 to 117°]", "Cr": "5 Te (1 at 2.65, 2 at 2.69 and 2 at 2.85 Å) and 5 Ni (1 at 2.70, 2 at 2.72 and 2 at 2.90 Å) [1 more Te at 3.61 Å]", "Te1": "3 Ni (2 at 2.51 and 1 at 2.53 Å) and 1 Cr at 2.65 Å", "Te2": "3 Ni (2 at 2.50 and 1 at 2.59 Å) and 2 Cr at 2.85 Å", "Te3": "2 Ni at 2.48 and 2.52 Å and 2 Cr at 2.69 Å"}, "shortest_distances_of_other_pairs_Å": {"Cr–Cr": 3.74}, "lowest_mixture_of_other_formulas": [{"formula": "Cr2Te3", "space_group": "P-31c", "share_of_atoms": 0.417, "formation_energy_eV_per_atom": -0.454, "structure_is_from": "the Materials Project"}, {"formula": "Ni3Te2", "space_group": "R32", "share_of_atoms": 0.417, "formation_energy_eV_per_atom": -0.168, "structure_is_by_analogy": true}, {"formula": "NiTe", "space_group": "R3m", "share_of_atoms": 0.167, "formation_energy_eV_per_atom": -0.208, "structure_is_by_analogy": true}], "energy_above_that_mixture_meV_per_atom": 54}, "notes_on_the_results": {"notes": ["Through its 4 Te, Ni1 shares edges with 2 Ni and 3 Cr, and corners with 3 Ni (Ni–Te–Ni 97 to 109°) and 2 Cr. Through its 4 Te, Ni2 shares edges with 2 Ni and 2 Cr, and corners with 3 Ni (Ni–Te–Ni 97 to 109°) and 1 Cr. Through its 5 Te, Cr shares edges with 5 Ni and 2 Cr, and corners with 3 Ni.", "The strongest bonds, judged by their lengths, form layers, and the shortest contact between those is Te–Te at 3.83 Å.", "The formation energy is relative to ferromagnetic fcc Ni, antiferromagnetic bcc Cr and trigonal Te.", "The Ni₃Te₂ in the mixture lies 9 meV per atom below a measured form, which is in space group P2_1/m (COD 1533591).", "The relaxed crystal is itself among the listed phases, one from Alexandria."]}, "run_times": {"relaxation_and_ground_state": ["The learned potential PET-OMat, first guess at the structure, which DFT may not use (12 atoms): 12 s on 4 vCPUs (AMD EPYC).", "r²SCAN+rVV10 single point, 4 runs (12 atoms, spin-polarised): from 93 s to 4.2 min (both of those: 168 k-points, light settings) on 4 vCPUs, summing to 9.0 min.", "r²SCAN+rVV10 single point, 13 runs (spin-polarised, light settings): from 45 s to 11 min (both of those: 24 atoms, 84 k-points) on 16 vCPUs, summing to 46 min.", "r²SCAN+rVV10 single point, 2 runs (24 atoms, 84 k-points, spin-polarised, light settings): 10 to 74 s each on one H100 GPU.", "r²SCAN+rVV10 relaxation, 4 runs (spin-polarised): from 27 s (12 atoms, 330 k-points, 3 steps) to 88 s (24 atoms, 168 k-points, 5 steps) on 16 vCPUs, summing to 3.7 min.", "r²SCAN+rVV10 relaxation, 2 runs (spin-polarised): 5 s (12 atoms, 336 k-points, 4 steps) and 6 s (24 atoms, 72 k-points, 7 steps) on one H100 GPU.", "r²SCAN+rVV10 single point, 11 runs (light settings): from 7 s (12 atoms, 168 k-points) to 45 s (24 atoms, 90 k-points, spin-polarised) on 16 vCPUs, summing to 4.4 min.", "r²SCAN+rVV10 single point, 8 runs (spin-polarised, light settings): from 32 s (12 atoms, 200 k-points) to 2.8 min (12 atoms, 216 k-points) on 4 vCPUs, summing to 9.2 min.", "r²SCAN+rVV10 single point, 2 runs (24 atoms, 84 k-points, spin-polarised, light settings): 3 s each on one H100 GPU.", "r²SCAN+rVV10 single point with band energies (24 atoms, 168 k-points, bands at 138 k-points, spin-polarised): 2.0 min on 16 vCPUs (AMD EPYC).", "r²SCAN+rVV10 single point with density of states (24 atoms, 42 k-points, 336-point k-mesh for the density of states, spin-polarised): 39 s on 16 vCPUs (AMD EPYC).", "r²SCAN+rVV10+SOC single point with density of states (24 atoms, 42 k-points, 336-point k-mesh for the density of states): 58 min on 16 vCPUs (Intel Xeon).", "Together these used 32 vCPU-hours and 1.7 min of an H100."]}}